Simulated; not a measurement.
{"formula": "C11H11NO5", "space_group": "P-1", "property": "electric field gradients and quadrupole couplings", "method": {"name": "r²SCAN+rVV10", "program": "dft", "known_error": "In our tests on 74 crystals, 83 quadrupole couplings of various elements lay typically 10% from the measured ones, and within 25% four times in five, though small ones can be far off."}, "notes": ["The gradients are for atoms at rest. Vzz is the tensor's principal value of largest size. A coupling is the size of eQVzz/h, for the isotope's tabulated quadrupole moment Q (Stone, IAEA, INDC(NDS)-0833, 2021). A site's number counts its element's sites in the structure's order.", "Our tests had no ²H, and no ¹⁴N in a molecule. Where water or a CH₃, NH₃ or NH₄ group turns, a measured coupling is an average, and can be far smaller.", "The remaining notes are on the crystal's structure and ground state.", "In a crystal of molecules, the gap in r²SCAN+rVV10 was typically 35 to 45% narrower than by G₀W₀ in our tests."], "caution": "Some of these results are doubtful; see the notes after them.", "structure": {"cell": {"a": 6.53, "b": 8.538, "c": 9.82, "alpha": 97.98, "beta": 96.06, "gamma": 111.16}, "sites": [["C", "2i", 0.0442, 0.3573, 0.0601], ["C", "2i", 0.0917, 0.955, 0.2396], ["C", "2i", 0.1077, 0.0403, 0.7996], ["C", "2i", 0.1301, 0.9007, 0.8664], ["C", "2i", 0.2142, 0.3743, 0.482], ["C", "2i", 0.2315, 0.2556, 0.5606], ["C", "2i", 0.275, 0.5428, 0.5496], ["C", "2i", 0.3083, 0.3039, 0.7044], ["C", "2i", 0.3316, 0.1726, 0.7857], ["C", "2i", 0.3508, 0.594, 0.6922], ["C", "2i", 0.3661, 0.4735, 0.7694], ["H", "2i", 0.0519, 0.5847, 0.8821], ["H", "2i", 0.0374, 0.6908, 0.0484], ["H", "2i", 0.1116, 0.8545, 0.2893], ["H", "2i", 0.1596, 0.3392, 0.3702], ["H", "2i", 0.2135, 0.4483, 0.068], ["H", "2i", 0.1891, 0.1241, 0.5095], ["H", "2i", 0.2416, 0.0532, 0.222], ["H", "2i", 0.396, 0.7258, 0.7416], ["H", "2i", 0.4192, 0.1037, 0.7282], ["H", "2i", 0.426, 0.5128, 0.8805], ["H", "2i", 0.4885, 0.8219, 0.0397], ["O", "2i", 0.0628, 0.2185, 0.1219], ["O", "2i", 0.199, 0.6244, 0.3421], ["O", "2i", 0.3107, 0.8951, 0.9053], ["O", "2i", 0.324, 0.8199, 0.5295], ["O", "2i", 0.4597, 0.2574, 0.9195], ["N", "2i", 0.2652, 0.671, 0.4685]], "relaxed_in": "r²SCAN+rVV10", "starting_structure": "a measured one from the Crystallography Open Database"}, "values": {"sites": {"C1": {"Vzz_1e21_V_per_m2": 5.2, "asymmetry": 0.08}, "C2": {"Vzz_1e21_V_per_m2": 4.23, "asymmetry": 0.12}, "C3": {"Vzz_1e21_V_per_m2": -2.17, "asymmetry": 0.96}, "C4": {"Vzz_1e21_V_per_m2": -3.38, "asymmetry": 0.97}, "C5": {"Vzz_1e21_V_per_m2": 3.21, "asymmetry": 0.25}, "C6": {"Vzz_1e21_V_per_m2": 2.73, "asymmetry": 0.01}, "C7": {"Vzz_1e21_V_per_m2": -2.99, "asymmetry": 0.78}, "C8": {"Vzz_1e21_V_per_m2": 3.42, "asymmetry": 0.24}, "C9": {"Vzz_1e21_V_per_m2": 3.02, "asymmetry": 0.46}, "C10": {"Vzz_1e21_V_per_m2": 3.48, "asymmetry": 0.25}, "C11": {"Vzz_1e21_V_per_m2": 3.12, "asymmetry": 0.19}, "H1": {"Vzz_1e21_V_per_m2": 2.75, "asymmetry": 0.11, "isotope": "2H", "quadrupole_coupling_size_MHz": 0.19, "highest_NQR_line_MHz": 0.148}, "H2": {"Vzz_1e21_V_per_m2": 2.73, "asymmetry": 0.1, "isotope": "2H", "quadrupole_coupling_size_MHz": 0.189, "highest_NQR_line_MHz": 0.146}, "H3": {"Vzz_1e21_V_per_m2": 2.75, "asymmetry": 0.02, "isotope": "2H", "quadrupole_coupling_size_MHz": 0.19, "highest_NQR_line_MHz": 0.144}, "H4": {"Vzz_1e21_V_per_m2": 2.85, "asymmetry": 0.04, "isotope": "2H", "quadrupole_coupling_size_MHz": 0.197, "highest_NQR_line_MHz": 0.15}, "H5": {"Vzz_1e21_V_per_m2": 2.75, "asymmetry": 0.1, "isotope": "2H", "quadrupole_coupling_size_MHz": 0.19, "highest_NQR_line_MHz": 0.147}, "H6": {"Vzz_1e21_V_per_m2": 2.82, "asymmetry": 0.07, "isotope": "2H", "quadrupole_coupling_size_MHz": 0.195, "highest_NQR_line_MHz": 0.149}, "H7": {"Vzz_1e21_V_per_m2": 2.87, "asymmetry": 0.01, "isotope": "2H", "quadrupole_coupling_size_MHz": 0.199, "highest_NQR_line_MHz": 0.15}, "H8": {"Vzz_1e21_V_per_m2": 2.83, "asymmetry": 0.03, "isotope": "2H", "quadrupole_coupling_size_MHz": 0.196, "highest_NQR_line_MHz": 0.148}, "H9": {"Vzz_1e21_V_per_m2": 2.53, "asymmetry": 0.05, "isotope": "2H", "quadrupole_coupling_size_MHz": 0.175, "highest_NQR_line_MHz": 0.133}, "H10": {"Vzz_1e21_V_per_m2": 2.82, "asymmetry": 0.03, "isotope": "2H", "quadrupole_coupling_size_MHz": 0.195, "highest_NQR_line_MHz": 0.148}, "H11": {"Vzz_1e21_V_per_m2": 3.82, "asymmetry": 0.14, "isotope": "2H", "quadrupole_coupling_size_MHz": 0.264, "highest_NQR_line_MHz": 0.207}, "O1": {"Vzz_1e21_V_per_m2": 15.5, "asymmetry": 0.34, "isotope": "17O", "quadrupole_coupling_size_MHz": 9.57, "highest_NQR_line_MHz": 2.81}, "O2": {"Vzz_1e21_V_per_m2": -21.9, "asymmetry": 0.69, "isotope": "17O", "quadrupole_coupling_size_MHz": 13.6, "highest_NQR_line_MHz": 3.79}, "O3": {"Vzz_1e21_V_per_m2": -14.9, "asymmetry": 0.07, "isotope": "17O", "quadrupole_coupling_size_MHz": 9.21, "highest_NQR_line_MHz": 2.76}, "O4": {"Vzz_1e21_V_per_m2": -22.2, "asymmetry": 0.67, "isotope": "17O", "quadrupole_coupling_size_MHz": 13.7, "highest_NQR_line_MHz": 3.83}, "O5": {"Vzz_1e21_V_per_m2": -17.2, "asymmetry": 0.94, "isotope": "17O", "quadrupole_coupling_size_MHz": 10.6, "highest_NQR_line_MHz": 2.84}, "N": {"Vzz_1e21_V_per_m2": -2.52, "asymmetry": 0.05, "Vzz_axis": "at 62° to its shortest bond (to O)", "isotope": "14N", "quadrupole_coupling_size_MHz": 1.24, "highest_NQR_line_MHz": 0.948}}}, "ground_state": {"method": "r²SCAN+rVV10", "program": "dft", "energy_above_hull_meV_per_atom": 356, "magnetic_order": "none"}, "notes_on_the_results": {"notes": ["By Löwdin's projections, N's p orbital along the axis of Vzz holds 1.13 electrons, and the two across it 1.06 each on average. These counts move charge from anions to cations, so they compare only between sites with like neighbours, and to about 0.03 electron. In our tests an imbalance of under 0.2 electron followed the gradient poorly.", "Where the asymmetry is near 1, Vzz's sign and axis say little.", "The remaining notes are on the crystal's structure and ground state.", "Its volume ends 10% smaller and its cell's c ends 6% shorter than in the measured structure from which it began. The calculation leaves out thermal and zero-point expansion."]}, "run_times": {"this_property": ["r²SCAN+rVV10 single point with electric field gradients (56 atoms, 80 k-points): 22 s on 16 vCPUs (AMD EPYC).", "r²SCAN+rVV10 single point (56 atoms, 80 k-points): 46 s on 16 vCPUs (Intel Xeon).", "Together these used 18 vCPU-minutes."]}}